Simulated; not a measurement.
{"formula": "ScFe2C2", "space_group": "Fddd", "property": "optical response and colour of a metal", "method": {"name": "r²SCAN", "program": "dft", "known_error": "In our tests on 21 metals, its reflectance near 633 nm missed the measured one by 4 percentage points in the median, but by 19 to 28 in copper, TiN and AuAl₂, and in an earlier test by 38 in VN."}, "notes": ["The spectrum is that of independent particles, without local fields or spin–orbit coupling. The free electrons' damping isn't calculated, but taken as 0.1 eV. The transitions between bands are smeared by 0.1 eV, and their lifetimes, which would smooth peaks and dips, are left out.", "A reflectance is a flat surface's at normal incidence, and the colour is that of its mirror reflection in daylight. They and ε are means over polarisations. The film is free-standing and has that mean ε, and the sunlight is AM1.5G. The sphere is far smaller than the wavelength, and a value for a range is a mean over photon energy.", "These are the figures of the magnetic order that is given, and can change much with that order. The plasma energy and colour can be far off if the moments are false.", "The lowest plasmon is taken as the first energy at which ε₁ rises through zero with an ε₂ under 2, or under 5 if that zero is sharp. The strongest peak of energy loss can lie far higher. Over 8 eV ε₁ often grazes zero, so the plasmon can be many eV wide, and another zero could have counted. Its energy hasn't been tested against measurement.", "The remaining notes are on the crystal's structure and ground state.", "r²SCAN puts the magnetic metals Cr, Fe and Co too low in energy beside many of their compounds, so one that has been made can seem unstable, most of all where that element is among its competing phases."], "caution": "The crystal's structure or ground state is in some doubt; see the notes after the results.", "structure": {"origin_choice": 2, "cell": {"a": 6.011, "b": 8.016, "c": 8.549}, "sites": [["Sc", "8a", 0.125, 0.125, 0.125], ["Fe", "16g", 0.125, 0.125, 0.4876], ["C", "16f", 0.125, 0.428, 0.125]], "relaxed_in": "r²SCAN", "starting_structure": "a calculated one from the Alexandria database"}, "values": {"unscreened_plasma_energy_of_free_electrons_eV": 3.08, "least_unscreened_plasma_energy_over_polarisations_eV": 2.35, "polarisation_of_plasmon_and_onset": "along a", "lowest_plasmon_eV": 11.1, "interband_onset_eV": null, "reflectance_percent": {"450 nm": 46, "550 nm": 50, "633 nm": 49, "650 nm": 49}, "permittivity_at_633_nm": {"ε1": 3.4, "ε2": 18}, "interband_ε2": {"0.5 eV": 44, "0.75 eV": 26, "1 eV": 25, "1.25 eV": 26, "1.5 eV": 28, "2 eV": 18, "3 eV": 12, "5 eV": 11}, "colour_CIELAB": {"L*": 76, "a*": -2, "b*": 3, "C*": 4}, "sunlight_absorbed_by_an_opaque_piece_percent": 47, "daylight_through_a_10_nm_film_percent": 25, "width_of_hyperbolic_range_eV": 0.0, "absorption_of_a_small_sphere_in_water_um2_per_um3": {"400 to 700 nm": 15, "700 to 1350 nm": 5.0}, "mean_interband_ε2_from_800_to_2500_nm": 28}, "ground_state": {"method": "r²SCAN", "program": "dft", "energy_above_hull_meV_per_atom": 124, "magnetic_order": "ferromagnetic", "kind_of_order_is_decided_in_this_method": false}, "notes_on_the_results": {"notes": ["The free electrons' plasma energy is 3.08 eV (3.8 along a, 2.9 along b and 2.3 along c). The plasmon is given for light polarised along a, where the crystal conducts best. That polarisation's ε₁ first rises through zero at 1.20 eV, but with an ε₂ of 24 that is too damped to count as a plasmon. The lowest zero that is sharp, or has little loss, is the plasmon at 11.10 eV.", "For light polarised along a, the ε₂ of the transitions between bands is already over 1 at 0.3 eV, the lowest energy that is looked at, so no onset is given. A clear window, in which it stays under 1 just above the plasmon, is looked for only where the plasmon lies under 5 eV.", "At 633 nm, by axis, ε is −0.80 + 21i along a, 6.2 + 15i along b and 4.9 + 18i along c. Depending on the polarisation, it reflects 55% along a, 44% along b and 48% along c, a contrast of 12 points by the unrounded values.", "The absorption of a small sphere of it in water has no strong, clear peak between 0.5 and 5 eV, but rises to 44 μm² per μm³ by 5 eV. The sphere's plasmon needs ε₁ near −3.5 and a small ε₂.", "From 4.75 eV to 5.87 eV, ε₁ is negative for one polarisation and positive for another, and that is the widest of several such stretches. But to count as hyperbolic it has to be larger in size than ε₂ in both, and no such range is 0.05 eV wide. Within that stretch it comes nearest at 5.34 eV, where ε is −1.3 + 12i along a, 1.2 + 10i along b and 0.38 + 8.0i along c.", "The remaining notes are on the crystal's structure and ground state.", "The magnetic order is undecided, since the lowest states are too close to rank with confidence. DFT often gives a metal weak moments that the real one lacks, so this one's may not be real."]}, "run_times": {"this_property": ["r²SCAN single point with independent-particle optics (10 atoms, 768 k-points, 384-point k-mesh for the optics, 119 bands, k·p interpolation between the k-points, spin-polarised): 43 s on 16 vCPUs (AMD EPYC)."]}}